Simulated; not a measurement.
{"formula": "Sr2MnIr4Ge3", "space_group": "P-4m2", "property": "relaxed structure and formation energy", "method": {"name": "r²SCAN", "program": "our DFT code", "known_error": "On magnetic metals in our tests, it missed measured formation enthalpies by 0.08 eV per atom and volumes by 2% on average. Its competing phases and elements may have used any of our builds. Put on one zero, their energies agreed within 0.13 meV per atom in nine of ten, but about one magnetic run in fifty ended in another state."}, "notes": ["A learned potential took the relaxation's first steps, and DFT finished it. No distortion of lower symmetry was looked for, except any that an order of spins or orbitals brings, so the crystal may be unstable against one.", "The values with spin–orbit coupling rest on a further run, with no atom moved and the spins started along c. All the others leave it out. In our tests on six compounds, our DFT code and VASP differed by 0.01 eV per atom on average in the coupling's effect on the formation energy.", "The hull is built from a list of measured and predicted phases of these elements, in the same method. Most of those were relaxed by a learned potential and then loosely by DFT, which in a few left the potential's cell as it was.", "In our tests the cohesive energies of 22 transition metals missed by 0.4 eV per atom on average, and a compound carries its elements' errors in proportion.", "The states at the Fermi level are averaged over about 0.1 eV.", "A label such as Ir1 counts that element's sites, in the structure's order.", "Our list of phases has no other structure of this formula, so none was compared.", "r²SCAN can give a metal moments that are too large, or that the real one lacks, and can choose the wrong order."], "structure": {"cell": {"a": 4.245, "c": 10.391}, "sites": [["Sr", "2g", 0, 0.5, 0.2504], ["Mn", "1a", 0, 0, 0], ["Ir", "1c", 0.5, 0.5, 0.5], ["Ir", "1d", 0, 0, 0.5], ["Ir", "2g", 0, 0.5, 0.8693], ["Ge", "1b", 0.5, 0.5, 0], ["Ge", "2g", 0, 0.5, 0.6255]], "relaxed_in": "r²SCAN", "before_relaxation": {"source": "a calculated one from the Alexandria database", "space_group": "P-4m2", "cell": {"a": 4.245, "c": 10.617}, "sites": [["Sr", "2g", 0, 0.5, 0.2509], ["Mn", "1a", 0, 0, 0], ["Ir", "1c", 0.5, 0.5, 0.5], ["Ir", "1d", 0, 0, 0.5], ["Ir", "2g", 0, 0.5, 0.866], ["Ge", "1b", 0.5, 0.5, 0], ["Ge", "2g", 0, 0.5, 0.6261]]}}, "values": {"formation_energy_eV_per_atom": -0.642, "energy_above_hull_meV_per_atom": 22, "cohesive_energy_eV_per_atom": 5.34, "band_gap_eV": 0.0, "states_at_fermi_level_per_eV_per_atom": 0.34, "unenhanced_sommerfeld_coefficient_mJ_per_K2_per_mol_of_atoms": 0.8, "density_g_per_cm3": 10.79, "volume_Å3_per_atom": 18.72, "magnetic_order": "antiferromagnetic", "kind_of_order_is_decided_in_this_method": true, "net_moment_μB_per_formula_unit": 0.0, "formation_energy_with_spin_orbit_eV_per_atom": -0.619, "band_gap_with_spin_orbit_eV": 0.0, "states_at_fermi_level_with_spin_orbit_per_eV_per_atom": 0.39, "dimensions_of_bonding": 3, "is_polar": false, "nearest_neighbours_Å": {"Ir–Ge": 2.49, "Mn–Ir": 2.52, "Sr–Ir": 3.25}, "neighbours": {"Sr": "8 Ir (4 at 3.25 and 4 at 3.35 Å), 6 Ge (4 at 3.27 and 2 at 3.36 Å) and 2 Mn at 3.36 Å [1 more Ge at 3.90 Å]", "Mn": "4 Ir at 2.52 Å, 4 Ge at 3.00 Å and 4 Sr at 3.36 Å [distorted cuboctahedron]", "Ir1 and Ir2": "4 Ge at 2.49 Å, 4 Ir at 3.00 Å and 4 Sr at 3.35 Å", "Ir3": "2 Mn at 2.52 Å, 3 Ge (2 at 2.52 and 1 at 2.53 Å) and 4 Sr at 3.25 Å", "Ge1": "4 Ir at 2.52 Å, 4 Mn at 3.00 Å and 4 Sr at 3.36 Å [distorted cuboctahedron]", "Ge2": "5 Ir (4 at 2.49 and 1 at 2.53 Å) and 4 Sr at 3.27 Å [1 more Sr at 3.90 Å]"}, "shortest_distances_of_other_pairs_Å": {"Ge–Ge": 3.98}, "lowest_mixture_of_other_formulas": [{"formula": "Sr3Ir4Ge4", "space_group": "I-43m", "share_of_atoms": 0.55, "formation_energy_eV_per_atom": -0.707, "structure_is_by_analogy": true}, {"formula": "SrIr2Ge2", "space_group": "I4/mmm", "share_of_atoms": 0.25, "formation_energy_eV_per_atom": -0.721, "structure_is_from": "the Materials Project"}, {"formula": "MnIr", "space_group": "P4/mmm", "share_of_atoms": 0.2, "formation_energy_eV_per_atom": -0.471, "structure_is_by_analogy": true}], "energy_above_that_mixture_meV_per_atom": 22}, "notes_on_the_results": {"notes": ["The formation energy is relative to fcc Sr (ferromagnetic in r²SCAN, unlike the real metal; the moments lower that metal by about 8 meV per Sr atom), antiferromagnetic δ-Mn (lower in r²SCAN than its usual form), fcc Ir and diamond Ge."]}, "run_times": {"relaxation_and_ground_state": ["The learned potential PET-OMat, first guess at the structure, which DFT may not use (10 atoms): 10 s on 4 vCPUs (AMD EPYC).", "Our DFT code, r²SCAN single point, 3 runs (10 atoms, spin-polarised): from 16 s (64 k-points) to 32 s (324 k-points, light settings) on 4 vCPUs (AMD EPYC), summing to 70 s.", "Our DFT code, r²SCAN single point, 8 runs (spin-polarised): from 18 s (20 atoms, 128 k-points, light settings) to 54 s (20 atoms, 256 k-points) on 16 vCPUs (AMD EPYC), summing to 4.1 min.", "Our DFT code, r²SCAN relaxation, 2 runs (spin-polarised): 20 s (10 atoms, 196 k-points, 6 steps) and 30 s (20 atoms, 100 k-points, 5 steps) on 16 vCPUs (AMD EPYC).", "Our DFT code, r²SCAN single point with band energies (20 atoms, 256 k-points, bands at 72 k-points, spin-polarised): 76 s on 16 vCPUs (AMD EPYC).", "Our DFT code, r²SCAN single point with density of states (20 atoms, 75 k-points, 600-point k-mesh for the density of states, spin-polarised): 48 s on 16 vCPUs (AMD EPYC).", "Our DFT code, r²SCAN+SOC single point with density of states (20 atoms, 75 k-points, 600-point k-mesh for the density of states): 1.7 min on 16 vCPUs (AMD EPYC).", "Together these used 2.4 vCPU-hours."]}}